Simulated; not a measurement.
{"film": "hydrogenated amorphous silicon, with 10% H", "gas": "NO", "method": "Plane-wave PAW DFT in VASP 6.6.1, at Γ, in fixed periodic cells with one neutral molecule or atom of the gas. The learned potential PET-MAD-S 1.6, with D3, proposed the sites and paths, and chose the optimiser's steps. It knows no spin, so it was shown N₂ in place of NO. The search can therefore miss places where NO takes an electron from the film or reacts with it. Any structure here was then relaxed on r²SCAN+rVV10's own forces, with a cutoff of 400 eV and VASP's standard PAW datasets for most non-metals. Those settings also gave the vibrations, and leave multiple bonds such as N₂'s about 1% too long. Energies are single points at those structures, with more accurate datasets and a cutoff of 600 eV, in r²SCAN+rVV10, rev-vdW-DF2, PBE0-D3(BJ) and r²SCAN. The last lacks long-range dispersion, and any of them may prefer another site or path than the first's. NO is held in its doublet, and DFT tried it both ways round at each proposed place. Energies have no zero-point or thermal term, unless they say so.", "cells": "The film is modelled by 6 periodic cells, with no surface, which were chosen from 20 for a low energy, a wide gap and few dangling bonds. First learned NEP potentials quenched them from the melt at a median of about 20 K/ps and a chosen density, with springs against gas molecules, and the learned PET-MAD-S 1.6 annealed those. r²SCAN, in an earlier build of our DFT code, then aged each by keeping whichever of over 100 local disturbances lowered it, and r²SCAN+rVV10 relaxed it to zero stress. This case tried 5 of them, with their atoms relaxed again in VASP.", "check_against_measurements": "This case has no verdict of its own. r²SCAN+rVV10's medians, with zero-point energy, were compared with measurements by marks that were set beforehand. Plain, melt-quenched amorphous SiO₂ passes, against silica glass. For He, Ne, H₂, O₂, Ar and N₂ the barriers to diffusion are off by 0.11 eV (14%) on average, and the permeabilities, at 200 to 1,000 °C, by a factor of 5. With Kr too, the permeabilities' activation energies are off by 0.16 eV (19%). Ar's barriers are too high, and O₂'s and N₂'s too low. SiO₂ of ordinary density that was built by bond switching is too open: its permeabilities are about 30 times too high, and their activation energies just miss their mark of 25%. A looser set of four barriers to diffusion, whose real films may differ from these cells, is off by 44%, and misses its mark of 35%. He's in amorphous ZrSiO₄ is within 1%, and water's is too low by under 10% in SiO₂ and by about a quarter in porous SiCOH, but H₂'s in hydrogenated carbon is six times too high. Against membranes that probably have pores or defects, with no mark, the activation energies of He and H₂ in SiC:H are six to eight times too high, and in the most methylated SiCOH, He's is about 20% too high and CO₂'s a third of the measured one. So a deposited film may pass a gas far more easily than these cells do.", "known_errors": "These are of the barrier to permeation in r²SCAN+rVV10, with percentages of the values' mean size. A case's cells scatter by 0.42 eV (37%) on average, as a standard deviation, so a median of five is itself rough. In cells of 22 films, nearly all of light elements, eight k-points or single points in a second code (our DFT code) each moved it by under 0.01 eV (under 1%) on average. Relaxing at the final settings moved it by 0.02 eV (1%), mostly through one cell that fell by a fifth. In the learned potential, eight copies of the cell with one molecule lowered it by 0.04 eV (3%) on average, and by up to 0.12 eV, in the 20 that converged. A harder search from another seed gave the same value, to 0.03 eV, in 24 of 28 cells, a lower one in two, a higher one in one, and no path in one. ", "film_alone": {"atoms_in_a_cell": {"H": 12, "Si": 108}, "density_g_per_cm3": 2.16, "median_gap_at_Γ_eV": {"r²SCAN+rVV10": 1.17, "rev-vdW-DF2": 1.01, "PBE0-D3(BJ)": 2.23, "r²SCAN": 1.18}}, "definitions": "A cell's path is the lowest that was found on which the gas can go on without end, in any one direction, through the periodic film. A window is a narrow place between two voids, and a top is a maximum of the energy along a path. The barrier to permeation is the highest top's energy minus the free gas's, and is negative where the whole path lies below that. The barrier to diffusion is that top's energy minus the cell's lowest site's, for a gas that has come to equilibrium among the sites. The gas has to stay whole, with no new covalent bond, though it may bind to a metal's ion, and H₂O, NH₃, HF and H₂ to any cation. Nothing here includes pinholes, cracks, grain boundaries, pores wider than a cell or transport after a reaction, any of which can carry far more in a real film. The potential searched the windows, dropping any hop in which the gas reacts, and it alone shows that a path joins up. DFT converged those of its tops that could be the highest, and their rivals, and then relaxed to both sides of the highest. A ring is a loop of the film's bonds at that top. The gas is followed in straight lines from the top to the minima on both sides, and may cross the smallest ring well before or after the top, which counts only if that ring is still whole. A larger ring is also named if one was found around the gas at the top. A top's lowest vibration is taken for the one along the path, and is left out. The gas's vibrations are harmonic, with the film held. One whose force constant is negative or under 0.05 eV/Å² is listed as soft, and is raised to that wherever it's used. The film's strain energy is that of its atoms as they stand, with the gas taken away, minus the relaxed film's. Two of the film's atoms count as bonded up to 0.33 Å beyond their covalent radii's sum, but not a metal to a metal, Si or Ge, nor two cations that only share an edge. A bond is listed as broken or made only if their distance also changes by more than 0.5 Å.", "cells_with_a_value": 1, "doubts": ["Some of these results are doubtful; see the notes after them."], "median_barrier_to_permeation_eV": {"r²SCAN+rVV10": 1.2, "rev-vdW-DF2": 1.1, "PBE0-D3(BJ)": 1.28, "r²SCAN": 1.45}, "methods_with_dispersion_agree_on_that": {"on_the_sign": true, "spread_eV": 0.18, "as_a_percent_of_r²SCAN+rVV10's": 15}, "median_barrier_to_diffusion_eV": {"r²SCAN+rVV10": 1.33, "rev-vdW-DF2": 1.26, "PBE0-D3(BJ)": 1.3, "r²SCAN": 1.34}, "r²SCAN+rVV10's_medians_with_the_gas's_zero-point_energy_eV": {"permeation": 1.24, "diffusion": 1.33}, "rough_permeability": {"about": "By transition-state theory at each cell's highest top alone: (kT/h) × (q_top/q_gas) × exp(−E/kT) × L²/(3V) ÷ RT. E is the barrier to permeation with no zero-point energy, L the path's repeat and V the cell's volume. q_top is the partition function of the gas's vibrations there, less the lowest, and q_gas the free ideal gas's in a unit volume, both from the bottoms of their wells. Every method takes r²SCAN+rVV10's vibrations. For a dilute gas, the flux through a film is this times the difference in pressure, divided by the thickness. It leaves out other paths and tops, tunnelling, the film's own motion and any change in the film on heating. It's therefore uncertain by a power of ten at best, and by many where the barrier is high, the film is cold or the cells differ.", "median_log10_of_mol_per_m_s_Pa": {"25 °C": {"r²SCAN+rVV10": -36.5, "rev-vdW-DF2": -34.7, "PBE0-D3(BJ)": -37.8, "r²SCAN": -40.7}, "200 °C": {"r²SCAN+rVV10": -28.7, "rev-vdW-DF2": -27.6, "PBE0-D3(BJ)": -29.5, "r²SCAN": -31.4}, "400 °C": {"r²SCAN+rVV10": -24.7, "rev-vdW-DF2": -23.9, "PBE0-D3(BJ)": -25.3, "r²SCAN": -26.6}}, "r²SCAN+rVV10's_in_each_cell": {"25 °C": [-36.5], "200 °C": [-28.7], "400 °C": [-24.7]}}, "by_cell": {"cell 4": {"search": "The potential tried 71 windows and relaxed 14 hops among 37 sites, in 15,065 force calls. The path repeats after 13.6 Å. DFT was run at 1 of its 4 tops, and at 0 of rival paths.", "highest_top": {"energy_above_the_free_gas_eV": {"r²SCAN+rVV10": 1.2, "rev-vdW-DF2": 1.1, "PBE0-D3(BJ)": 1.28, "r²SCAN": 1.45}, "r²SCAN+rVV10": {"it_is": "a converged saddle", "zero-point_energy_above_the_free_gas's_eV": 0.03, "gas's_wavenumbers_per_cm": [150, 160, 190, 270, 1790], "gas's_bonds_Å": [1.175], "nearest_contacts_Å": "O···H 2.09, O···H 2.19, O···H 2.25, N···H 2.58, N···Si 2.65, O···Si 2.80", "gas's_Bader_charge": -0.2, "gas's_share_of_its_free_spin": 0.92, "from_its_centre_to_the_untouched_film's_nearest_atom_Å": 1.35, "film's_largest_move_Å": "H 0.85", "film's_strain_energy_eV": 0.73, "film's_bonds_changed": "none", "gas's_atoms_from_its_centre_Å": "N 0.43 -0.13 0.44; O -0.38 0.11 -0.38", "film's_atoms_within_4_Å_of_that_centre": "H 1.24 -0.82 -1.53; H -1.37 -1.38 0.97; H 0.17 1.85 -1.43; H 0.59 -2.57 -0.39; Si -1.27 -0.84 2.34; Si -0.32 2.91 -0.50; Si 0.52 2.55 1.73; Si 1.51 -0.14 -2.81; Si -1.42 1.52 2.61; H -2.71 0.39 -2.33; Si 2.70 1.38 2.25; Si 0.08 -3.82 -1.03; Si 0.56 -1.83 3.51"}}, "barrier_to_diffusion_eV": {"r²SCAN+rVV10": 1.33, "rev-vdW-DF2": 1.26, "PBE0-D3(BJ)": 1.3, "r²SCAN": 1.34}}}, "notes_on_the_results": {"doubts": ["The gas broke up or bonded to the film in r²SCAN+rVV10's runs at 12 of 18 sites and tops. Those runs are left out. Many starts force it into tight places, so that share isn't a likelihood. Such a reaction could hold it more tightly, or carry it through in another form. A path also has to go round any hop in which it reacts, which can make the barrier far higher.", "There is no value in cells 1 and 5. The learned potential found no endless path on which the gas that it was shown stays whole, so DFT had none to try.", "There is no value in cell 2. r²SCAN+rVV10 was run at 5 of the proposed tops, which left no path whose highest top it had converged. The gas reacted at 5.", "There is no value in cell 3. r²SCAN+rVV10 was run at 1 of the proposed tops, which left no path whose highest top it had converged. The gas reacted at 1.", "A cell with no path may be one of the higher ones, which would leave the medians too low.", "In r²SCAN+rVV10 the gas reacts with the film on its way down from cell 4's highest top. That top is still counted, but the gas wouldn't stay whole on that path."]}, "run_times": ["r²SCAN+rVV10 relaxation and vibrations of the free gas, in VASP (2 atoms): 623 s on 16 vCPUs (Intel Xeon).", "single points in r²SCAN+rVV10, then rev-vdW-DF2, then r²SCAN, then PBE0-D3(BJ), in VASP, 12 runs (2 to 122 atoms): 379 to 6,850 s each on 16 vCPUs (AMD EPYC, Intel Xeon).", "r²SCAN+rVV10 relaxation of the film alone, in VASP, 5 runs (120 atoms): 241 to 416 s each on 16 vCPUs (AMD EPYC, Intel Xeon).", "the search for sites and paths with the learned potential PET-MAD-S 1.6, 5 runs (122 atoms): 1,270 to 3,773 s each on 16 vCPUs (AMD EPYC, Intel Xeon).", "r²SCAN+rVV10 relaxation of the gas at a site, in VASP, 22 runs (122 atoms): 620 to 4,417 s each on 16 vCPUs (AMD EPYC, Intel Xeon).", "single points in r²SCAN+rVV10, in VASP, 6 runs (120 atoms): 317 to 698 s each on 16 vCPUs (AMD EPYC, Intel Xeon).", "r²SCAN+rVV10 vibrations of the gas in the held film, in VASP, 6 runs (122 atoms): 1,973 to 4,696 s each on 16 vCPUs (AMD EPYC, Intel Xeon).", "r²SCAN+rVV10 search for the saddle at a top, in VASP, 14 runs (122 atoms): 1,548 to 8,123 s each on 16 vCPUs (AMD EPYC, Intel Xeon).", "r²SCAN+rVV10 relaxations from both sides of the highest top, in VASP (122 atoms): 6,986 s on 16 vCPUs (AMD EPYC)."]}